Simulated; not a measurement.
{"material": "WRh₃ on Ge(111)", "family": "metallic compounds on silicon and germanium", "design": {"semiconductor": "Ge", "face": "(111)", "contact": "WRh3"}, "name": "WRh₃ on Ge(111)", "semiconductor": "Ge", "semiconductor_face": "(111)", "contact": "WRh3", "contact_structure": "relaxed from COD 1523678", "contact_space_group": "P6_3/mmc", "spin": "none, so any magnetic order is left out", "terminating_element": null, "segregated_element": null, "method": "Periodic cells of alternating semiconductor and contact, each with two interfaces and its own orientation of the contact, which takes the strain. The learned potential PET-MAD chose each cell's endings and arrangement. Our DFT code then relaxed all but the semiconductor's middle in r²SCAN (PAW, 480 eV). A barrier joins r²SCAN's Fermi level to the bulk's HSE06 band edges through the electrostatic potential in that middle, with spin–orbit coupling in the valence edge. It and the interface energy are means of the cell's two interfaces. The interface energy is against the bulk semiconductor and the strained contact, whose strain energy is the learned potential's, at the chemical potentials given, which are in the middle of any range that is left free, and against the pure element for any added atoms. That with no reservoir has each cell at the potentials that favour it least, of those that the two crystals allow. A relaxation has settled once its forces are under 0.12 eV/Å and the next step promises under 0.03 eV, or once they are under 0.35 eV/Å and two steps have gained under 0.03 eV.", "check_against_measurements": {"summary": "This method failed its comparison with measurements on such contacts. Against published barriers of 12 compound contacts on Si and Ge, half of them sputtered nitrides and most with one reading, it was 0.30 eV off (root mean square). The difference between two contacts was 0.36 eV off, which is worse than the 0.26 eV of predicting none, and had the right sign in only 7 of 18 pairs that differ by 0.2 eV or more. Three of the nitrides, including the worst miss, had an amorphous layer at the interface, which the calculation lacks, but it fails without them too. SiGe and interface energies are unchecked. So these values are this method's, and aren't known to be a real contact's.", "properties": {}}, "known_limit": "In the comparison with measurements, six of the seven contacts on Ge whose electron barriers were calculated under 0.35 eV measure 0.49 to 0.60 eV. So a low calculated electron barrier on Ge, or a high one for holes, is probably not a real contact's.", "notes": ["every interface is clean and at 0 K; the search lets the outer 3 to 4 Å of each crystal mix, which for a reactive metal can take up most or all of the contact, as that may be only 11 Å thick", "the search is short and can miss the lowest arrangement, and the barriers have no image lowering or band bending", "the k-mesh is shifted to leave out the zone's centre, so states at a band's very edge aren't sampled; a negative barrier means that the Fermi level lies in the band, and its size is rough", "VASP supplied the band edges' small steps from the k-mesh to the true extrema, and the spin–orbit shift"], "caution": "Some of these results are doubtful; see the notes after them.", "electron_barrier_eV": 0.7, "hole_barrier_eV": -0.05, "hse06_band_gap_eV": 0.65, "interface_energy_J_per_m2": 0.02, "interface_energy_with_no_reservoir_J_per_m2": 0.3, "values_are": "means over the cells", "cells_without_a_result": 0, "barrier_standard_error_eV": 0.08, "barrier_standard_error_is": "from the 0.14 eV by which such a contact's cells usually scatter", "chemical_potentials_against_the_elements_eV": {"Ge": 0.0, "W": -0.56, "Rh": -0.19}, "cells": [{"contact_face": "(10-10)", "contact_strains_percent": [3.7, -0.8], "area_angstrom2": 97.6, "formula": "Ge105Rh89W24", "electron_barrier_eV": 0.64, "hole_barrier_eV": 0.01, "interface_energy_J_per_m2": 0.01, "rough_electron_barriers_at_the_semiconductors_upper_and_lower_faces_from_the_field_in_its_middle_eV": [0.5, 0.79], "depth_of_the_deepest_atom_whose_bonding_differs_from_the_bulks_angstrom": 4.0, "k_mesh": [4, 2, 1], "largest_force_eV_per_angstrom": 0.115, "relaxation_settled": true, "thickest_mixed_layer_angstrom": 2.5, "contact_atoms": 113, "contact_atoms_over_3.6_angstrom_from_the_semiconductors": 66, "structure_from_the_learned_potential": {"lattice_angstrom": [[0.0, 6.951, 0.0], [-14.047, -3.476, 0.0], [7.012, 1.769, 40.212]], "species": ["W", "Rh", "Rh", "Rh", "W", "Rh", "W", "W", "Rh", "Rh", "Rh", "Rh", "Rh", "Rh", "Rh", "Rh", "Ge", "Rh", "Rh", "Rh", "Rh", "Rh", "Rh", "Rh", "Ge", "Ge", "Ge", "Ge", "Ge", "Ge", "Rh", "Ge", "Ge", "Ge", "Ge", "Ge", "Ge", "Rh", "Ge", "Ge", "Ge", "Ge", "Ge", "Ge", "Ge", "Ge", "Ge", "Ge", "Ge", "Ge", "Ge", "Ge", "Ge", "Ge", "Ge", "Ge", "Ge", "Ge", "Ge", "Ge", "Ge", "Ge", "Ge", "Ge", "Ge", "Ge", "Ge", "Ge", "Ge", "Ge", "Ge", "Ge", "Ge", "Ge", "Ge", "Ge", "Ge", "Ge", "Ge", "Ge", "Ge", "Ge", "Ge", "Ge", "Ge", "Ge", "Ge", "Ge", "Ge", "Ge", "Ge", "Ge", "Ge", "Ge", "Ge", "Ge", "Ge", "Ge", "Ge", "Ge", "Ge", "Ge", "Ge", "Ge", "Ge", "Ge", "Ge", "Ge", "Ge", "Ge", "Ge", "Ge", "Ge", "Ge", "Ge", "Ge", "Ge", "Ge", "Ge", "Ge", "Ge", "Ge", "Rh", "Rh", "Ge", "Ge", "Rh", "Ge", "Ge", "Ge", "Rh", "Rh", "Rh", "Rh", "Rh", "Ge", "Ge", "Ge", "Rh", "Rh", "Rh", "Rh", "Rh", "Rh", "Rh", "Rh", "W", "Rh", "Rh", "W", "Rh", "W", "Rh", "W", "W", "W", "W", "W", "Rh", "Rh", "Rh", "Rh", "Rh", "Rh", "Rh", "Rh", "Rh", "Rh", "Rh", "Rh", "Rh", "Rh", "Rh", "Rh", "Rh", "Rh", "Rh", "Rh", "Rh", "Rh", "Rh", "Rh", "W", "W", "W", "W", "W", "W", "W", "W", "Rh", "Rh", "Rh", "Rh", "Rh", "Rh", "Rh", "Rh", "Rh", "Rh", "Rh", "Rh", "Rh", "Rh", "Rh", "Rh", "Rh", "Rh", "Rh", "Rh", "Rh", "Rh", "Rh", "Rh", "W", "W", "W", "W"], "cartesian_positions_angstrom": [[-5.668, -0.074, -15.536], [-7.544, 2.234, -15.426], [-0.456, 0.438, -15.404], [-11.017, -0.474, -15.362], [-12.761, 1.724, -15.386], [-4.029, 4.818, -15.424], [-2.2, 2.576, -15.43], [-9.271, 4.32, -15.338], [-1.352, 4.989, -14.812], [-13.66, -0.661, -14.686], [-3.083, 0.263, -14.703], [-4.849, 2.377, -14.688], [-8.38, -0.233, -14.642], [-11.939, -2.868, -14.566], [-10.12, 1.971, -14.575], [-6.645, 4.603, -14.554], [-6.572, 1.217, -13.422], [-11.868, 0.496, -12.979], [-2.955, 3.734, -13.171], [-13.909, 2.588, -12.918], [-4.982, -0.742, -12.926], [-1.331, 1.465, -12.891], [-10.102, -1.627, -12.848], [-8.274, 3.027, -12.605], [-5.246, 3.776, -12.615], [-9.424, 0.739, -12.471], [-2.468, 6.17, -12.559], [-11.608, 2.824, -12.423], [-7.634, -1.574, -12.388], [-0.144, 3.582, -12.339], [-7.199, 0.501, -11.215], [-2.854, 2.368, -11.205], [-13.79, -2.702, -11.136], [-11.908, -1.005, -11.057], [-9.933, 3.732, -10.956], [-4.665, 0.54, -10.841], [-6.522, 2.817, -10.777], [-1.649, 4.597, -10.86], [-2.045, 3.437, -8.718], [-7.923, 0.047, -8.879], [-0.024, 0.01, -8.756], [-11.953, -0.076, -8.712], [-10.026, 3.49, -8.521], [-4.053, 0.008, -8.527], [-6.088, 3.466, -8.472], [-14.02, 1.126, -7.93], [-9.943, 1.102, -7.856], [-4.019, 4.616, -7.805], [-1.999, 1.14, -7.8], [-12.084, -2.336, -7.758], [-8.046, 4.755, -7.784], [-6.063, 1.136, -7.694], [-8.027, 4.634, -5.325], [-4.013, 4.634, -5.325], [-6.02, 1.158, -5.325], [0.0, 4.634, -5.325], [-2.007, 1.158, -5.325], [-10.033, 1.158, -5.325], [-12.04, -2.317, -5.325], [-6.02, -1.158, -4.506], [-2.007, 5.793, -4.506], [-4.013, 2.317, -4.506], [-12.04, 2.317, -4.506], [0.0, 2.317, -4.506], [-8.027, 2.317, -4.506], [-10.033, -1.158, -4.506], [-6.02, -1.158, -2.048], [-2.007, 5.793, -2.048], [-4.013, 2.317, -2.048], [-12.04, 2.317, -2.048], [0.0, 2.317, -2.048], [-8.027, 2.317, -2.048], [-10.033, -1.158, -2.048], [-4.013, 0.0, -1.229], [0.0, 6.951, -1.229], [-2.007, 3.476, -1.229], [-10.033, 3.476, -1.229], [-12.04, 0.0, -1.229], [-6.02, 3.476, -1.229], [-8.027, 0.0, -1.229], [-4.013, 0.0, 1.229], [0.0, 6.951, 1.229], [-2.007, 3.476, 1.229], [-10.033, 3.476, 1.229], [-12.04, 0.0, 1.229], [-6.02, 3.476, 1.229], [-8.027, 0.0, 1.229], [-2.007, 1.158, 2.048], [-12.04, -2.317, 2.048], [0.0, 4.634, 2.048], [-8.027, 4.634, 2.048], [-10.033, 1.158, 2.048], [-4.013, 4.634, 2.048], [-6.02, 1.158, 2.048], [-2.007, 1.158, 4.506], [-12.04, -2.317, 4.506], [0.0, 4.634, 4.506], [-8.027, 4.634, 4.506], [-10.033, 1.158, 4.506], [-4.013, 4.634, 4.506], [-6.02, 1.158, 4.506], [0.0, 2.317, 5.325], [-10.033, -1.158, 5.325], [-12.04, 2.317, 5.325], [-6.02, -1.158, 5.325], [-8.027, 2.317, 5.325], [-2.007, 5.793, 5.325], [-4.013, 2.317, 5.325], [-10.094, -1.14, 7.756], [-4.105, 2.371, 7.749], [-8.004, 2.392, 7.751], [-11.992, 2.328, 7.783], [-1.918, 5.807, 7.835], [-6.064, -1.175, 7.847], [-0.059, 2.364, 7.919], [-8.135, 0.076, 8.511], [-3.986, 0.023, 8.515], [-9.961, 3.536, 8.689], [-2.151, 3.497, 8.693], [-6.062, 3.445, 8.8], [-11.971, 0.06, 8.798], [-13.936, 3.439, 8.818], [-13.246, -1.517, 10.398], [-2.43, 6.2, 10.498], [-7.718, -1.24, 10.695], [-3.885, 1.3, 10.764], [-8.791, 0.99, 10.801], [-11.277, 2.867, 10.916], [-0.315, 4.099, 10.953], [-6.815, 2.59, 11.185], [-2.67, 3.368, 11.148], [-9.042, 3.781, 11.198], [-11.825, 0.601, 11.297], [-13.683, 2.895, 11.284], [-5.984, 0.197, 11.504], [-4.384, 5.173, 11.549], [-1.28, 1.259, 11.6], [-10.245, -1.1, 11.661], [-6.64, 4.646, 12.853], [-4.866, 2.367, 12.933], [-11.882, -2.756, 13.0], [-1.404, 5.007, 13.033], [-10.113, 2.0, 13.051], [-13.644, -0.63, 13.051], [-3.18, 0.197, 13.082], [-8.353, -0.186, 13.168], [-12.773, 1.775, 13.759], [-7.477, 2.267, 13.812], [-0.485, 0.434, 13.839], [-2.238, 2.626, 13.88], [-4.011, 4.72, 13.899], [-9.253, 4.367, 13.898], [-11.034, -0.371, 13.886], [-5.733, 0.017, 13.967], [-2.233, 6.09, 15.377], [-12.778, -1.715, 15.37], [-5.765, 3.479, 15.346], [-9.255, 0.906, 15.372], [-0.472, 3.939, 15.369], [-11.042, 3.074, 15.366], [-3.986, 1.335, 15.399], [-7.473, -1.325, 15.41], [-4.846, -1.103, 16.199], [-1.352, 1.53, 16.168], [-8.395, 3.265, 16.175], [-11.904, 0.678, 16.186], [-3.087, 3.704, 16.202], [-13.65, 2.852, 16.173], [-6.635, 1.119, 16.169], [-10.139, -1.478, 16.175], [-3.108, 0.228, 17.758], [-13.654, -0.636, 17.743], [-6.619, 4.556, 17.76], [-10.146, 1.971, 17.75], [-1.356, 5.03, 17.762], [-11.899, -2.784, 17.745], [-4.874, 2.427, 17.758], [-8.381, -0.18, 17.754], [-5.742, 0.017, 18.524], [-2.236, 2.626, 18.544], [-9.256, 4.364, 18.514], [-12.778, 1.764, 18.525], [-3.989, 4.797, 18.563], [-0.482, 0.459, 18.54], [-7.504, 2.194, 18.557], [-11.027, -0.402, 18.533], [-3.99, 1.322, 20.104], [-0.49, 3.934, 20.098], [-7.498, -1.286, 20.085], [-11.012, 3.058, 20.071], [-2.241, 6.11, 20.112], [-12.783, -1.708, 20.096], [-5.741, 3.496, 20.12], [-9.264, 0.894, 20.1], [-6.61, 1.09, 20.87], [-3.119, 3.706, 20.895], [-10.138, -1.512, 20.842], [-13.66, 2.836, 20.866], [-4.864, -1.051, 20.888], [-1.369, 1.557, 20.897], [-8.374, 3.291, 20.865], [-11.907, 0.698, 20.874], [-4.858, 2.398, 22.478], [-1.376, 5.012, 22.448], [-8.374, -0.217, 22.424], [-11.901, -2.808, 22.411], [-3.113, 0.249, 22.496], [-13.668, -0.606, 22.467], [-6.624, 4.596, 22.458], [-10.137, 2.013, 22.45], [-7.476, 2.172, 23.179], [-4.0, 4.806, 23.273], [-11.008, -0.396, 23.163], [-0.485, 0.436, 23.232], [-5.746, 0.02, 23.267], [-2.257, 2.634, 23.293], [-9.275, 4.394, 23.24], [-12.781, 1.775, 23.258]]}, "structure_relaxed_in_r2scan": {"lattice_angstrom": [[0.0, 6.951, 0.0], [-14.047, -3.476, 0.0], [7.016, 1.776, 40.146]], "species": ["W", "Rh", "Rh", "Rh", "W", "Rh", "W", "W", "Rh", "Rh", "Rh", "Rh", "Rh", "Rh", "Rh", "Rh", "Ge", "Rh", "Rh", "Rh", "Rh", "Rh", "Rh", "Rh", "Ge", "Ge", "Ge", "Ge", "Ge", "Ge", "Rh", "Ge", "Ge", "Ge", "Ge", "Ge", "Ge", "Rh", "Ge", "Ge", "Ge", "Ge", "Ge", "Ge", "Ge", "Ge", "Ge", "Ge", "Ge", "Ge", "Ge", "Ge", "Ge", "Ge", "Ge", "Ge", "Ge", "Ge", "Ge", "Ge", "Ge", "Ge", "Ge", "Ge", "Ge", "Ge", "Ge", "Ge", "Ge", "Ge", "Ge", "Ge", "Ge", "Ge", "Ge", "Ge", "Ge", "Ge", "Ge", "Ge", "Ge", "Ge", "Ge", "Ge", "Ge", "Ge", "Ge", "Ge", "Ge", "Ge", "Ge", "Ge", "Ge", "Ge", "Ge", "Ge", "Ge", "Ge", "Ge", "Ge", "Ge", "Ge", "Ge", "Ge", "Ge", "Ge", "Ge", "Ge", "Ge", "Ge", "Ge", "Ge", "Ge", "Ge", "Ge", "Ge", "Ge", "Ge", "Ge", "Ge", "Ge", "Ge", "Rh", "Rh", "Ge", "Ge", "Rh", "Ge", "Ge", "Ge", "Rh", "Rh", "Rh", "Rh", "Rh", "Ge", "Ge", "Ge", "Rh", "Rh", "Rh", "Rh", "Rh", "Rh", "Rh", "Rh", "W", "Rh", "Rh", "W", "Rh", "W", "Rh", "W", "W", "W", "W", "W", "Rh", "Rh", "Rh", "Rh", "Rh", "Rh", "Rh", "Rh", "Rh", "Rh", "Rh", "Rh", "Rh", "Rh", "Rh", "Rh", "Rh", "Rh", "Rh", "Rh", "Rh", "Rh", "Rh", "Rh", "W", "W", "W", "W", "W", "W", "W", "W", "Rh", "Rh", "Rh", "Rh", "Rh", "Rh", "Rh", "Rh", "Rh", "Rh", "Rh", "Rh", "Rh", "Rh", "Rh", "Rh", "Rh", "Rh", "Rh", "Rh", "Rh", "Rh", "Rh", "Rh", "W", "W", "W", "W"], "cartesian_positions_angstrom": [[-5.676, -0.076, -15.492], [-7.542, 2.22, -15.414], [-0.473, 0.44, -15.384], [-11.001, -0.5, -15.34], [-12.77, 1.7, -15.352], [-4.039, 4.798, -15.39], [-2.197, 2.586, -15.391], [-9.275, 4.297, -15.297], [-1.363, 5.001, -14.797], [-13.636, -0.678, -14.709], [-3.078, 0.256, -14.7], [-4.85, 2.369, -14.659], [-8.371, -0.241, -14.634], [-11.956, -2.881, -14.556], [-10.117, 1.937, -14.557], [-6.602, 4.592, -14.528], [-6.611, 1.228, -13.396], [-11.878, 0.503, -12.97], [-2.955, 3.726, -13.134], [-13.908, 2.632, -12.914], [-4.99, -0.77, -12.918], [-1.347, 1.469, -12.899], [-10.055, -1.614, -12.898], [-8.295, 3.047, -12.636], [-5.235, 3.739, -12.573], [-9.435, 0.751, -12.453], [-2.452, 6.173, -12.578], [-11.607, 2.808, -12.382], [-7.62, -1.57, -12.37], [-0.176, 3.613, -12.446], [-7.184, 0.478, -11.198], [-2.86, 2.336, -11.181], [-13.794, -2.673, -11.098], [-11.884, -0.984, -11.032], [-9.954, 3.795, -10.954], [-4.665, 0.523, -10.825], [-6.568, 2.822, -10.772], [-1.636, 4.555, -10.875], [-2.044, 3.452, -8.691], [-7.92, 0.045, -8.861], [-0.006, 0.037, -8.724], [-11.94, -0.065, -8.693], [-10.031, 3.49, -8.504], [-4.047, -0.005, -8.524], [-6.102, 3.468, -8.464], [-14.004, 1.128, -7.935], [-9.932, 1.101, -7.854], [-4.031, 4.61, -7.804], [-2.006, 1.141, -7.801], [-12.074, -2.328, -7.749], [-8.051, 4.752, -7.778], [-6.057, 1.13, -7.701], [-8.027, 4.634, -5.325], [-4.013, 4.634, -5.325], [-6.02, 1.158, -5.325], [0.0, 4.634, -5.325], [-2.007, 1.158, -5.325], [-10.033, 1.158, -5.325], [-12.04, -2.317, -5.325], [-6.02, -1.158, -4.506], [-2.007, 5.793, -4.506], [-4.013, 2.317, -4.506], [-12.04, 2.317, -4.506], [0.0, 2.317, -4.506], [-8.027, 2.317, -4.506], [-10.033, -1.158, -4.506], [-6.02, -1.158, -2.048], [-2.007, 5.793, -2.048], [-4.013, 2.317, -2.048], [-12.04, 2.317, -2.048], [0.0, 2.317, -2.048], [-8.027, 2.317, -2.048], [-10.033, -1.158, -2.048], [-4.013, 0.0, -1.229], [0.0, 6.951, -1.229], [-2.007, 3.476, -1.229], [-10.033, 3.476, -1.229], [-12.04, 0.0, -1.229], [-6.02, 3.476, -1.229], [-8.027, 0.0, -1.229], [-4.013, 0.0, 1.229], [0.0, 6.951, 1.229], [-2.007, 3.476, 1.229], [-10.033, 3.476, 1.229], [-12.04, 0.0, 1.229], [-6.02, 3.476, 1.229], [-8.027, 0.0, 1.229], [-2.007, 1.158, 2.048], [-12.04, -2.317, 2.048], [0.0, 4.634, 2.048], [-8.027, 4.634, 2.048], [-10.033, 1.158, 2.048], [-4.013, 4.634, 2.048], [-6.02, 1.158, 2.048], [-2.007, 1.158, 4.506], [-12.04, -2.317, 4.506], [0.0, 4.634, 4.506], [-8.027, 4.634, 4.506], [-10.033, 1.158, 4.506], [-4.013, 4.634, 4.506], [-6.02, 1.158, 4.506], [0.0, 2.317, 5.325], [-10.033, -1.158, 5.325], [-12.04, 2.317, 5.325], [-6.02, -1.158, 5.325], [-8.027, 2.317, 5.325], [-2.007, 5.793, 5.325], [-4.013, 2.317, 5.325], [-10.123, -1.178, 7.765], [-4.096, 2.349, 7.754], [-8.014, 2.354, 7.754], [-12.014, 2.305, 7.784], [-1.937, 5.775, 7.832], [-6.066, -1.195, 7.845], [-0.115, 2.339, 7.917], [-8.142, 0.026, 8.497], [-3.992, -0.01, 8.533], [-9.96, 3.488, 8.707], [-2.175, 3.469, 8.739], [-6.059, 3.41, 8.755], [-11.977, 0.05, 8.81], [-13.944, 3.439, 8.811], [-13.258, -1.469, 10.383], [-2.477, 6.276, 10.522], [-7.796, -1.175, 10.722], [-3.907, 1.334, 10.81], [-8.883, 1.021, 10.769], [-11.231, 2.865, 10.898], [-0.335, 4.115, 10.976], [-6.806, 2.674, 11.108], [-2.714, 3.422, 11.233], [-9.006, 3.806, 11.3], [-11.861, 0.643, 11.333], [-13.676, 2.916, 11.278], [-6.116, 0.334, 11.482], [-4.44, 5.303, 11.564], [-1.27, 1.28, 11.622], [-10.311, -1.087, 11.656], [-6.622, 4.683, 12.817], [-4.846, 2.343, 12.936], [-11.835, -2.737, 12.998], [-1.375, 5.024, 13.05], [-10.102, 2.007, 13.054], [-13.689, -0.662, 13.06], [-3.075, 0.224, 13.123], [-8.39, -0.197, 13.154], [-12.77, 1.777, 13.752], [-7.436, 2.267, 13.791], [-0.417, 0.406, 13.862], [-2.238, 2.647, 13.89], [-3.996, 4.725, 13.872], [-9.244, 4.378, 13.904], [-11.045, -0.339, 13.89], [-5.691, 0.01, 13.918], [-2.218, 6.091, 15.372], [-12.758, -1.709, 15.356], [-5.748, 3.486, 15.331], [-9.239, 0.912, 15.358], [-0.452, 3.946, 15.373], [-11.037, 3.068, 15.364], [-3.978, 1.333, 15.398], [-7.456, -1.306, 15.392], [-4.845, -1.084, 16.182], [-1.341, 1.536, 16.157], [-8.397, 3.275, 16.136], [-11.892, 0.685, 16.185], [-3.071, 3.707, 16.174], [-13.636, 2.851, 16.182], [-6.6, 1.108, 16.134], [-10.124, -1.476, 16.154], [-3.099, 0.226, 17.748], [-13.646, -0.633, 17.734], [-6.613, 4.56, 17.732], [-10.133, 1.979, 17.744], [-1.351, 5.03, 17.761], [-11.887, -2.777, 17.734], [-4.867, 2.426, 17.741], [-8.362, -0.175, 17.736], [-5.731, 0.014, 18.512], [-2.233, 2.624, 18.526], [-9.242, 4.374, 18.496], [-12.769, 1.77, 18.514], [-3.984, 4.798, 18.548], [-0.47, 0.46, 18.531], [-7.496, 2.198, 18.532], [-11.022, -0.396, 18.522], [-3.982, 1.323, 20.083], [-0.48, 3.936, 20.074], [-7.492, -1.285, 20.067], [-11.001, 3.061, 20.054], [-2.234, 6.114, 20.095], [-12.775, -1.707, 20.078], [-5.737, 3.501, 20.092], [-9.254, 0.892, 20.073], [-6.602, 1.1, 20.832], [-3.115, 3.709, 20.862], [-10.138, -1.506, 20.815], [-13.651, 2.841, 20.842], [-4.861, -1.057, 20.861], [-1.364, 1.562, 20.871], [-8.368, 3.29, 20.828], [-11.899, 0.699, 20.843], [-4.848, 2.391, 22.447], [-1.364, 5.003, 22.413], [-8.365, -0.218, 22.394], [-11.9, -2.8, 22.403], [-3.106, 0.238, 22.463], [-13.652, -0.621, 22.434], [-6.617, 4.586, 22.436], [-10.122, 2.004, 22.421], [-7.475, 2.173, 23.132], [-3.982, 4.796, 23.241], [-11.006, -0.393, 23.142], [-0.478, 0.427, 23.197], [-5.745, 0.014, 23.216], [-2.258, 2.632, 23.262], [-9.272, 4.394, 23.205], [-12.775, 1.766, 23.238]]}}, {"contact_face": "(10-10)", "contact_strains_percent": [5.9, -2.9], "area_angstrom2": 97.6, "formula": "Ge112Rh90W24", "electron_barrier_eV": 0.75, "hole_barrier_eV": -0.1, "interface_energy_J_per_m2": -0.12, "k_mesh": [4, 4, 1], "largest_force_eV_per_angstrom": 0.086, "relaxation_settled": true, "thickest_mixed_layer_angstrom": 2.7, "contact_atoms": 114, "contact_atoms_over_3.6_angstrom_from_the_semiconductors": 66, "structure_from_the_learned_potential": {"lattice_angstrom": [[-2.007, 10.427, 0.0], [-8.027, -6.951, 0.0], [-2.644, 2.908, 41.877]], "species": ["W", "W", "Rh", "Rh", "Rh", "Rh", "W", "W", "Rh", "Rh", "Rh", "Rh", "Rh", "Rh", "Rh", "Rh", "Ge", "Ge", "Rh", "Rh", "Rh", "Rh", "Rh", "Rh", "Ge", "Ge", "Ge", "Ge", "Ge", "Rh", "Ge", "Rh", "Rh", "Ge", "Ge", "Ge", "Rh", "Ge", "Ge", "Ge", "Ge", "Ge", "Ge", "Ge", "Ge", "Ge", "Ge", "Ge", "Ge", "Ge", "Ge", "Ge", "Ge", "Ge", "Ge", "Ge", "Ge", "Ge", "Ge", "Ge", "Ge", "Ge", "Ge", "Ge", "Ge", "Ge", "Ge", "Ge", "Ge", "Ge", "Ge", "Ge", "Ge", "Ge", "Ge", "Ge", "Ge", "Ge", "Ge", "Ge", "Ge", "Ge", "Ge", "Ge", "Ge", "Ge", "Ge", "Ge", "Ge", "Ge", "Ge", "Ge", "Ge", "Ge", "Ge", "Ge", "Ge", "Ge", "Ge", "Ge", "Ge", "Ge", "Ge", "Ge", "Ge", "Ge", "Ge", "Ge", "Ge", "Ge", "Ge", "Ge", "Ge", "Ge", "Ge", "Ge", "Ge", "Ge", "Ge", "Ge", "Ge", "Ge", "Ge", "Ge", "Rh", "Ge", "Ge", "Ge", "Ge", "Rh", "Rh", "Ge", "Rh", "Ge", "Ge", "Rh", "Rh", "Ge", "Ge", "Ge", "Rh", "Rh", "Ge", "Ge", "Ge", "Ge", "Rh", "Rh", "Rh", "Rh", "Rh", "Rh", "Rh", "Rh", "W", "W", "Rh", "W", "Rh", "Rh", "Rh", "W", "Rh", "Rh", "Rh", "Rh", "W", "W", "W", "W", "Rh", "Rh", "Rh", "Rh", "Rh", "Rh", "Rh", "Rh", "Rh", "Rh", "Rh", "Rh", "Rh", "Rh", "Rh", "Rh", "W", "W", "W", "W", "Rh", "Rh", "Rh", "Rh", "Rh", "Rh", "Rh", "Rh", "W", "W", "W", "W", "Rh", "Rh", "Rh", "Rh", "Rh", "Rh", "Rh", "Rh", "Rh", "Rh", "Rh", "Rh", "Rh", "Rh", "Rh", "Rh", "W", "W", "W", "W", "Rh", "Rh", "Rh", "Rh"], "cartesian_positions_angstrom": [[-4.999, 5.979, -15.734], [-7.522, -5.335, -15.708], [-3.521, -1.767, -15.644], [-8.041, -2.674, -15.609], [-4.502, 3.447, -15.605], [-9.036, 2.55, -15.559], [-8.503, -0.065, -15.54], [-4.028, 0.794, -15.538], [-7.012, 4.351, -14.952], [-6.516, 1.664, -14.893], [-2.492, 5.181, -14.871], [-6.085, -0.93, -14.82], [-1.993, 2.527, -14.849], [-1.532, -0.039, -14.829], [-3.015, 7.762, -14.825], [-5.559, -3.543, -14.829], [-5.399, 7.377, -13.551], [-7.831, -4.023, -13.42], [-4.268, 2.09, -13.28], [-4.73, 4.997, -13.186], [-8.732, 1.228, -13.117], [-9.12, 4.034, -13.127], [-8.346, -1.577, -13.049], [-3.895, -0.659, -13.036], [-6.652, 3.142, -12.988], [-2.427, 3.826, -12.798], [-2.912, 9.275, -12.748], [-5.874, -2.034, -12.6], [-2.474, 6.497, -12.518], [-1.797, 1.159, -12.118], [-5.302, 0.744, -11.501], [-4.32, 7.546, -11.353], [-6.338, -4.01, -11.314], [-7.68, -0.07, -11.209], [-6.07, 5.627, -11.159], [-8.066, 2.622, -10.939], [-5.517, 3.206, -10.883], [-2.911, -0.542, -10.779], [-7.85, -5.822, -10.748], [-3.088, 2.763, -10.703], [-6.04, -3.523, -8.898], [-4.049, 7.014, -8.904], [-8.028, -0.026, -8.705], [-3.975, -0.066, -8.565], [-2.073, 3.483, -8.54], [-9.963, 3.53, -8.518], [-5.962, 3.498, -8.542], [-7.987, -2.361, -7.861], [-2.043, 8.087, -7.859], [-4.044, -2.402, -7.818], [-6.019, 1.149, -7.797], [-4.007, 4.758, -7.77], [-7.965, 4.696, -7.739], [-2.004, 1.161, -7.721], [-8.027, -2.317, -5.325], [-2.007, 8.11, -5.325], [-6.02, 1.158, -5.325], [-8.027, 4.634, -5.325], [-2.007, 1.158, -5.325], [-4.013, 4.634, -5.325], [-4.013, -2.317, -5.325], [-6.02, -1.158, -4.506], [-8.027, 2.317, -4.506], [-4.013, 2.317, -4.506], [-6.02, 5.793, -4.506], [-8.027, -4.634, -4.506], [-2.007, 5.793, -4.506], [-2.007, -1.158, -4.506], [-6.02, -1.158, -2.048], [-8.027, 2.317, -2.048], [-4.013, 2.317, -2.048], [-6.02, 5.793, -2.048], [-8.027, -4.634, -2.048], [-2.007, 5.793, -2.048], [-2.007, -1.158, -2.048], [-4.013, 0.0, -1.229], [-6.02, 3.476, -1.229], [-2.007, 3.476, -1.229], [-4.013, 6.951, -1.229], [-6.02, -3.476, -1.229], [-8.027, 0.0, -1.229], [-2.007, 10.427, -1.229], [-4.013, 0.0, 1.229], [-6.02, 3.476, 1.229], [-2.007, 3.476, 1.229], [-4.013, 6.951, 1.229], [-6.02, -3.476, 1.229], [-8.027, 0.0, 1.229], [0.0, 0.0, 1.229], [-2.007, 1.158, 2.048], [-4.013, 4.634, 2.048], [-8.027, -2.317, 2.048], [-2.007, 8.11, 2.048], [-4.013, -2.317, 2.048], [-6.02, 1.158, 2.048], [-8.027, 4.634, 2.048], [-2.007, 1.158, 4.506], [-4.013, 4.634, 4.506], [-8.027, -2.317, 4.506], [-2.007, 8.11, 4.506], [-4.013, -2.317, 4.506], [-6.02, 1.158, 4.506], [-8.027, 4.634, 4.506], [-8.027, -4.634, 5.325], [-2.007, 5.793, 5.325], [-6.02, -1.158, 5.325], [-8.027, 2.317, 5.325], [-2.007, -1.158, 5.325], [-4.013, 2.317, 5.325], [-6.02, 5.793, 5.325], [-6.007, -1.157, 7.73], [-2.019, 5.807, 7.766], [-8.053, -4.61, 7.76], [-2.025, -1.135, 7.827], [-5.983, 5.686, 7.844], [-3.954, 2.364, 7.822], [-8.008, 2.367, 7.839], [-5.982, -3.497, 8.45], [-8.025, -0.029, 8.549], [-4.065, 0.044, 8.6], [-4.019, 6.968, 8.636], [-0.04, 0.062, 8.702], [-1.95, 3.568, 8.787], [-5.944, 3.378, 8.9], [-3.59, 3.583, 10.831], [-8.074, -0.981, 10.846], [-6.259, -3.636, 10.85], [-4.962, 0.474, 10.891], [-8.564, 2.357, 11.072], [-8.067, -6.208, 11.079], [-0.747, 3.555, 11.112], [-3.747, 7.117, 11.11], [-6.195, 2.666, 11.273], [-2.257, 1.664, 11.531], [-6.807, 4.98, 11.887], [-5.93, -1.442, 12.136], [-1.556, 7.458, 12.297], [-2.307, 5.006, 12.304], [-1.264, -0.961, 12.319], [-7.195, 0.745, 12.789], [-3.525, 0.095, 12.868], [-4.721, 5.725, 12.874], [-3.744, -2.411, 12.941], [-4.392, 2.955, 13.056], [-7.633, -3.014, 13.246], [-7.112, -5.913, 13.265], [-6.964, 5.045, 14.461], [-1.888, 3.298, 14.45], [-6.382, 2.404, 14.45], [-2.429, 5.925, 14.526], [-1.37, 0.664, 14.501], [-2.893, 8.474, 14.54], [-5.798, -0.192, 14.572], [-5.516, -2.803, 14.602], [-8.493, 0.686, 15.255], [-3.867, 1.497, 15.278], [-4.428, 4.171, 15.248], [-4.906, 6.747, 15.325], [-3.379, -1.123, 15.29], [-8.881, 3.254, 15.334], [-7.974, -1.856, 15.363], [-7.458, -4.522, 15.421], [-6.185, 1.132, 16.836], [-5.154, -4.118, 16.877], [-2.658, 7.189, 16.899], [-1.668, 1.979, 16.844], [-6.667, 3.717, 16.796], [-5.672, -1.49, 16.857], [-1.144, -0.624, 16.8], [-2.16, 4.577, 16.786], [-7.171, -5.844, 17.658], [-8.18, -0.6, 17.672], [-3.675, 0.242, 17.625], [-4.653, 5.458, 17.636], [-8.686, 1.967, 17.657], [-7.673, -3.221, 17.668], [-3.146, -2.367, 17.668], [-4.17, 2.843, 17.611], [-6.912, 5.02, 19.207], [-5.922, -0.182, 19.201], [-1.411, 0.678, 19.197], [-2.407, 5.887, 19.212], [-6.419, 2.414, 19.194], [-5.408, -2.803, 19.211], [-2.906, 8.494, 19.219], [-1.918, 3.276, 19.194], [-8.926, 3.283, 20.013], [-7.928, -1.923, 20.012], [-3.407, -1.06, 20.004], [-4.41, 4.146, 19.996], [-7.425, -4.54, 19.99], [-8.426, 0.683, 20.0], [-3.915, 1.543, 19.977], [-4.911, 6.752, 19.995], [-6.674, 3.719, 21.558], [-5.665, -1.492, 21.551], [-1.154, -0.622, 21.566], [-2.159, 4.58, 21.556], [-5.164, -4.111, 21.547], [-6.168, 1.12, 21.552], [-1.651, 1.972, 21.541], [-2.657, 7.196, 21.557], [-7.674, -3.232, 22.333], [-8.68, 1.983, 22.343], [-4.164, 2.846, 22.336], [-3.152, -2.362, 22.341], [-7.174, -5.844, 22.348], [-8.179, -0.622, 22.336], [-3.65, 0.243, 22.342], [-4.67, 5.448, 22.345], [-5.414, -2.8, 23.884], [-6.422, 2.419, 23.889], [-1.904, 3.275, 23.9], [-2.908, 8.498, 23.912], [-6.929, 5.013, 23.925], [-5.907, -0.18, 23.893], [-1.393, 0.673, 23.935], [-2.42, 5.885, 23.903], [-7.419, -4.54, 24.735], [-8.435, 0.678, 24.775], [-3.897, 1.561, 24.756], [-4.913, 6.753, 24.727], [-7.928, -1.902, 24.627], [-8.928, 3.262, 24.669], [-4.425, 4.141, 24.66], [-3.4, -1.052, 24.666]]}, "structure_relaxed_in_r2scan": {"lattice_angstrom": [[-2.007, 10.427, 0.0], [-8.027, -6.951, 0.0], [-2.653, 2.901, 41.846]], "species": ["W", "W", "Rh", "Rh", "Rh", "Rh", "W", "W", "Rh", "Rh", "Rh", "Rh", "Rh", "Rh", "Rh", "Rh", "Ge", "Ge", "Rh", "Rh", "Rh", "Rh", "Rh", "Rh", "Ge", "Ge", "Ge", "Ge", "Ge", "Rh", "Ge", "Rh", "Rh", "Ge", "Ge", "Ge", "Rh", "Ge", "Ge", "Ge", "Ge", "Ge", "Ge", "Ge", "Ge", "Ge", "Ge", "Ge", "Ge", "Ge", "Ge", "Ge", "Ge", "Ge", "Ge", "Ge", "Ge", "Ge", "Ge", "Ge", "Ge", "Ge", "Ge", "Ge", "Ge", "Ge", "Ge", "Ge", "Ge", "Ge", "Ge", "Ge", "Ge", "Ge", "Ge", "Ge", "Ge", "Ge", "Ge", "Ge", "Ge", "Ge", "Ge", "Ge", "Ge", "Ge", "Ge", "Ge", "Ge", "Ge", "Ge", "Ge", "Ge", "Ge", "Ge", "Ge", "Ge", "Ge", "Ge", "Ge", "Ge", "Ge", "Ge", "Ge", "Ge", "Ge", "Ge", "Ge", "Ge", "Ge", "Ge", "Ge", "Ge", "Ge", "Ge", "Ge", "Ge", "Ge", "Ge", "Ge", "Ge", "Ge", "Ge", "Ge", "Rh", "Ge", "Ge", "Ge", "Ge", "Rh", "Rh", "Ge", "Rh", "Ge", "Ge", "Rh", "Rh", "Ge", "Ge", "Ge", "Rh", "Rh", "Ge", "Ge", "Ge", "Ge", "Rh", "Rh", "Rh", "Rh", "Rh", "Rh", "Rh", "Rh", "W", "W", "Rh", "W", "Rh", "Rh", "Rh", "W", "Rh", "Rh", "Rh", "Rh", "W", "W", "W", "W", "Rh", "Rh", "Rh", "Rh", "Rh", "Rh", "Rh", "Rh", "Rh", "Rh", "Rh", "Rh", "Rh", "Rh", "Rh", "Rh", "W", "W", "W", "W", "Rh", "Rh", "Rh", "Rh", "Rh", "Rh", "Rh", "Rh", "W", "W", "W", "W", "Rh", "Rh", "Rh", "Rh", "Rh", "Rh", "Rh", "Rh", "Rh", "Rh", "Rh", "Rh", "Rh", "Rh", "Rh", "Rh", "W", "W", "W", "W", "Rh", "Rh", "Rh", "Rh"], "cartesian_positions_angstrom": [[-4.991, 5.965, -15.721], [-7.498, -5.32, -15.69], [-3.511, -1.756, -15.649], [-8.034, -2.662, -15.622], [-4.493, 3.445, -15.592], [-9.058, 2.566, -15.557], [-8.498, -0.064, -15.537], [-4.034, 0.79, -15.553], [-6.994, 4.353, -14.937], [-6.53, 1.665, -14.898], [-2.52, 5.177, -14.848], [-6.082, -0.921, -14.824], [-1.986, 2.536, -14.852], [-1.523, -0.022, -14.828], [-3.014, 7.774, -14.827], [-5.559, -3.54, -14.818], [-5.389, 7.375, -13.56], [-7.823, -3.955, -13.412], [-4.27, 2.062, -13.306], [-4.738, 4.999, -13.166], [-8.802, 1.279, -13.11], [-9.166, 4.082, -13.174], [-8.346, -1.508, -13.089], [-3.905, -0.676, -13.052], [-6.631, 3.121, -13.002], [-2.421, 3.798, -12.788], [-2.978, 9.28, -12.752], [-5.894, -2.058, -12.633], [-2.501, 6.484, -12.525], [-1.827, 1.107, -12.096], [-5.294, 0.698, -11.495], [-4.354, 7.488, -11.335], [-6.283, -4.047, -11.313], [-7.69, -0.038, -11.221], [-6.046, 5.571, -11.106], [-8.096, 2.687, -11.001], [-5.527, 3.151, -10.881], [-2.949, -0.57, -10.759], [-7.879, -5.811, -10.746], [-3.095, 2.723, -10.658], [-6.038, -3.534, -8.888], [-4.064, 7.03, -8.877], [-8.035, -0.011, -8.704], [-3.991, -0.056, -8.536], [-2.05, 3.506, -8.538], [-9.974, 3.53, -8.49], [-5.94, 3.506, -8.532], [-7.975, -2.351, -7.863], [-2.049, 8.087, -7.854], [-4.057, -2.398, -7.812], [-6.034, 1.159, -7.794], [-3.994, 4.764, -7.764], [-7.957, 4.688, -7.745], [-2.011, 1.183, -7.726], [-8.027, -2.317, -5.325], [-2.007, 8.11, -5.325], [-6.02, 1.158, -5.325], [-8.027, 4.634, -5.325], [-2.007, 1.158, -5.325], [-4.013, 4.634, -5.325], [-4.013, -2.317, -5.325], [-6.02, -1.158, -4.506], [-8.027, 2.317, -4.506], [-4.013, 2.317, -4.506], [-6.02, 5.793, -4.506], [-8.027, -4.634, -4.506], [-2.007, 5.793, -4.506], [-2.007, -1.158, -4.506], [-6.02, -1.158, -2.048], [-8.027, 2.317, -2.048], [-4.013, 2.317, -2.048], [-6.02, 5.793, -2.048], [-8.027, -4.634, -2.048], [-2.007, 5.793, -2.048], [-2.007, -1.158, -2.048], [-4.013, 0.0, -1.229], [-6.02, 3.476, -1.229], [-2.007, 3.476, -1.229], [-4.013, 6.951, -1.229], [-6.02, -3.476, -1.229], [-8.027, 0.0, -1.229], [-2.007, 10.427, -1.229], [-4.013, 0.0, 1.229], [-6.02, 3.476, 1.229], [-2.007, 3.476, 1.229], [-4.013, 6.951, 1.229], [-6.02, -3.476, 1.229], [-8.027, 0.0, 1.229], [0.0, 0.0, 1.229], [-2.007, 1.158, 2.048], [-4.013, 4.634, 2.048], [-8.027, -2.317, 2.048], [-2.007, 8.11, 2.048], [-4.013, -2.317, 2.048], [-6.02, 1.158, 2.048], [-8.027, 4.634, 2.048], [-2.007, 1.158, 4.506], [-4.013, 4.634, 4.506], [-8.027, -2.317, 4.506], [-2.007, 8.11, 4.506], [-4.013, -2.317, 4.506], [-6.02, 1.158, 4.506], [-8.027, 4.634, 4.506], [-8.027, -4.634, 5.325], [-2.007, 5.793, 5.325], [-6.02, -1.158, 5.325], [-8.027, 2.317, 5.325], [-2.007, -1.158, 5.325], [-4.013, 2.317, 5.325], [-6.02, 5.793, 5.325], [-6.003, -1.161, 7.734], [-2.034, 5.808, 7.78], [-8.053, -4.623, 7.766], [-2.003, -1.136, 7.836], [-5.985, 5.68, 7.846], [-3.958, 2.356, 7.81], [-8.003, 2.349, 7.825], [-5.988, -3.502, 8.438], [-8.022, -0.042, 8.549], [-4.044, 0.042, 8.592], [-4.031, 6.97, 8.662], [-0.012, 0.056, 8.7], [-1.959, 3.567, 8.763], [-5.948, 3.366, 8.885], [-3.568, 3.545, 10.808], [-8.051, -0.978, 10.857], [-6.231, -3.592, 10.847], [-4.958, 0.475, 10.878], [-8.555, 2.369, 11.078], [-8.05, -6.207, 11.074], [-0.719, 3.574, 11.101], [-3.714, 7.115, 11.16], [-6.176, 2.678, 11.268], [-2.256, 1.623, 11.445], [-6.858, 4.961, 11.9], [-5.916, -1.44, 12.152], [-1.5, 7.483, 12.374], [-2.296, 5.007, 12.293], [-1.252, -0.922, 12.367], [-7.149, 0.758, 12.771], [-3.526, 0.136, 12.895], [-4.737, 5.653, 12.9], [-3.69, -2.406, 12.92], [-4.344, 2.947, 13.081], [-7.631, -3.069, 13.247], [-7.149, -5.87, 13.277], [-6.954, 5.041, 14.479], [-1.902, 3.295, 14.456], [-6.346, 2.409, 14.454], [-2.459, 5.919, 14.519], [-1.373, 0.666, 14.538], [-2.903, 8.466, 14.548], [-5.787, -0.173, 14.573], [-5.482, -2.803, 14.591], [-8.5, 0.678, 15.216], [-3.874, 1.474, 15.29], [-4.425, 4.171, 15.288], [-4.894, 6.734, 15.32], [-3.387, -1.114, 15.312], [-8.856, 3.259, 15.347], [-7.985, -1.871, 15.355], [-7.447, -4.522, 15.42], [-6.195, 1.136, 16.842], [-5.139, -4.106, 16.88], [-2.65, 7.188, 16.896], [-1.671, 1.99, 16.867], [-6.656, 3.726, 16.783], [-5.674, -1.492, 16.818], [-1.132, -0.62, 16.777], [-2.16, 4.58, 16.763], [-7.173, -5.836, 17.659], [-8.173, -0.597, 17.656], [-3.678, 0.238, 17.619], [-4.642, 5.462, 17.631], [-8.691, 1.971, 17.653], [-7.665, -3.218, 17.675], [-3.146, -2.366, 17.672], [-4.171, 2.84, 17.623], [-6.914, 5.015, 19.201], [-5.92, -0.189, 19.192], [-1.408, 0.676, 19.202], [-2.399, 5.884, 19.205], [-6.422, 2.417, 19.187], [-5.412, -2.802, 19.213], [-2.912, 8.497, 19.215], [-1.921, 3.28, 19.2], [-8.93, 3.278, 20.009], [-7.925, -1.918, 20.004], [-3.406, -1.062, 20.0], [-4.414, 4.146, 19.993], [-7.421, -4.537, 19.983], [-8.418, 0.682, 19.985], [-3.915, 1.537, 19.968], [-4.912, 6.748, 19.984], [-6.672, 3.715, 21.547], [-5.662, -1.491, 21.547], [-1.153, -0.622, 21.563], [-2.159, 4.58, 21.548], [-5.163, -4.115, 21.529], [-6.168, 1.117, 21.525], [-1.651, 1.973, 21.524], [-2.656, 7.193, 21.532], [-7.669, -3.227, 22.313], [-8.684, 1.979, 22.326], [-4.157, 2.848, 22.314], [-3.152, -2.362, 22.322], [-7.18, -5.843, 22.33], [-8.184, -0.619, 22.32], [-3.654, 0.248, 22.326], [-4.672, 5.454, 22.33], [-5.412, -2.804, 23.873], [-6.42, 2.412, 23.863], [-1.904, 3.279, 23.889], [-2.909, 8.498, 23.894], [-6.94, 5.005, 23.898], [-5.905, -0.19, 23.878], [-1.398, 0.672, 23.924], [-2.429, 5.885, 23.88], [-7.425, -4.538, 24.735], [-8.431, 0.686, 24.768], [-3.907, 1.562, 24.746], [-4.905, 6.754, 24.733], [-7.931, -1.906, 24.608], [-8.928, 3.267, 24.638], [-4.425, 4.141, 24.634], [-3.4, -1.055, 24.645]]}}, {"contact_face": "(10-11)", "contact_strains_percent": [3.6, -4.2], "area_angstrom2": 69.7, "formula": "Ge78Rh50W12", "electron_barrier_eV": 0.71, "hole_barrier_eV": -0.05, "interface_energy_J_per_m2": 0.17, "rough_electron_barriers_at_the_semiconductors_upper_and_lower_faces_from_the_field_in_its_middle_eV": [0.77, 0.64], "depth_of_the_deepest_atom_whose_bonding_differs_from_the_bulks_angstrom": 4.0, "k_mesh": [4, 4, 1], "largest_force_eV_per_angstrom": 0.059, "relaxation_settled": true, "thickest_mixed_layer_angstrom": 3.3, "contact_atoms": 62, "contact_atoms_over_3.6_angstrom_from_the_semiconductors": 28, "structure_from_the_learned_potential": {"lattice_angstrom": [[0.0, 6.951, 0.0], [-10.033, -3.476, 0.0], [3.18, -1.607, 37.272]], "species": ["Rh", "Rh", "W", "W", "Rh", "Rh", "W", "W", "Rh", "Rh", "Rh", "Rh", "Rh", "Rh", "Rh", "Rh", "Ge", "Ge", "Rh", "Rh", "Ge", "Ge", "Ge", "Rh", "Ge", "Ge", "Rh", "Ge", "Ge", "Ge", "Ge", "Ge", "Ge", "Ge", "Ge", "Ge", "Ge", "Ge", "Ge", "Ge", "Ge", "Ge", "Ge", "Ge", "Ge", "Ge", "Ge", "Ge", "Ge", "Ge", "Ge", "Ge", "Ge", "Ge", "Ge", "Ge", "Ge", "Ge", "Ge", "Ge", "Ge", "Ge", "Ge", "Ge", "Ge", "Ge", "Ge", "Ge", "Ge", "Ge", "Ge", "Ge", "Ge", "Ge", "Ge", "Ge", "Ge", "Ge", "Ge", "Ge", "Ge", "Ge", "Ge", "Ge", "Ge", "Ge", "Ge", "Ge", "Ge", "Ge", "Rh", "Ge", "Ge", "Rh", "Rh", "Ge", "Ge", "Ge", "Ge", "Ge", "Rh", "Rh", "Rh", "Rh", "Rh", "Rh", "Rh", "Ge", "Rh", "W", "Rh", "W", "Rh", "W", "Rh", "W", "Rh", "Rh", "Rh", "Rh", "Rh", "Rh", "Rh", "Rh", "Rh", "Rh", "W", "W", "W", "W", "Rh", "Rh", "Rh", "Rh", "Rh", "Rh", "Rh", "Rh", "Rh", "Rh"], "cartesian_positions_angstrom": [[-1.978, 4.316, -16.202], [-7.03, 2.589, -16.163], [-4.503, 3.515, -16.212], [-9.511, 1.744, -16.198], [-8.454, -0.751, -15.73], [-3.444, 1.051, -15.731], [-5.971, 0.16, -15.614], [-0.946, 1.878, -15.602], [-3.935, 5.554, -14.753], [-1.467, 6.43, -14.655], [-8.976, 3.712, -14.548], [-6.471, 4.677, -14.48], [-0.291, 3.946, -14.081], [-5.315, 2.225, -14.093], [-7.739, 1.213, -13.848], [-2.802, 3.219, -13.846], [-8.415, -1.072, -13.338], [-3.277, 0.921, -13.31], [-5.479, -0.32, -12.807], [-0.84, 1.487, -12.75], [-4.716, 4.276, -12.594], [-7.402, 3.295, -12.559], [-0.253, 5.943, -12.535], [-2.745, 5.725, -12.224], [-1.608, 3.562, -11.496], [-6.977, 0.91, -11.395], [-9.119, -0.237, -11.212], [-9.268, -2.68, -10.908], [-4.153, 0.245, -10.806], [-5.275, 2.667, -10.725], [-2.011, 3.481, -8.866], [-8.155, -0.049, -8.842], [-9.988, 3.47, -8.633], [-5.992, 3.46, -8.511], [-4.051, -0.016, -8.404], [-0.044, 4.602, -7.843], [-1.974, 1.211, -7.827], [-8.031, -2.292, -7.773], [-6.146, 1.116, -7.77], [-3.954, 4.574, -7.775], [-8.027, -2.317, -5.325], [-4.013, 4.634, -5.325], [-6.02, 1.158, -5.325], [0.0, 4.634, -5.325], [-2.007, 1.158, -5.325], [-6.02, -1.158, -4.506], [-2.007, 5.793, -4.506], [-4.013, 2.317, -4.506], [-8.027, 2.317, -4.506], [0.0, 2.317, -4.506], [-6.02, -1.158, -2.048], [-2.007, 5.793, -2.048], [-4.013, 2.317, -2.048], [-8.027, 2.317, -2.048], [0.0, 2.317, -2.048], [-4.013, 0.0, -1.229], [0.0, 6.951, -1.229], [-2.007, 3.476, -1.229], [-6.02, 3.476, -1.229], [-8.027, 0.0, -1.229], [-4.013, 0.0, 1.229], [0.0, 6.951, 1.229], [-2.007, 3.476, 1.229], [-6.02, 3.476, 1.229], [-8.027, 0.0, 1.229], [-2.007, 1.158, 2.048], [-8.027, -2.317, 2.048], [0.0, 4.634, 2.048], [-4.013, 4.634, 2.048], [-6.02, 1.158, 2.048], [-2.007, 1.158, 4.506], [-8.027, -2.317, 4.506], [0.0, 4.634, 4.506], [-4.013, 4.634, 4.506], [-6.02, 1.158, 4.506], [0.0, 2.317, 5.325], [-6.02, -1.158, 5.325], [-8.027, 2.317, 5.325], [-2.007, 5.793, 5.325], [-4.013, 2.317, 5.325], [-1.989, 5.733, 7.703], [-8.087, 2.321, 7.759], [-3.969, 2.339, 7.814], [-10.031, -1.139, 7.862], [-6.078, -1.072, 7.865], [-6.046, 3.487, 8.504], [-3.948, -0.031, 8.586], [-0.063, -0.033, 8.642], [-1.994, 3.492, 8.752], [-8.079, 0.093, 8.822], [-5.73, -2.137, 10.54], [-3.397, -1.042, 10.806], [-0.304, 5.681, 10.842], [-2.026, 3.866, 11.14], [-8.326, 0.794, 11.187], [-7.181, 2.932, 11.264], [-4.368, 3.141, 11.569], [-9.041, -1.361, 12.047], [-6.141, -0.164, 12.062], [-1.701, 1.614, 12.068], [-1.894, -0.651, 12.712], [-9.273, 3.276, 12.864], [-6.877, -2.392, 13.06], [-4.35, -1.534, 13.073], [-5.713, 1.994, 13.326], [-0.336, 3.848, 13.448], [-3.122, 2.95, 13.623], [-8.053, 1.213, 13.773], [-1.078, 1.352, 14.512], [-3.641, 0.514, 14.586], [-6.186, -0.358, 14.66], [-8.634, -1.362, 14.756], [-2.609, 5.04, 15.099], [-5.142, 4.059, 15.185], [-7.652, 3.219, 15.206], [-0.198, 5.858, 15.204], [-0.575, 3.442, 16.153], [-5.567, 1.697, 16.198], [-3.067, 2.605, 16.243], [-8.088, 0.8, 16.286], [-4.516, -0.761, 16.745], [-9.563, -2.519, 16.794], [-2.022, 0.128, 16.736], [-7.023, -1.644, 16.83], [-4.973, 3.785, 17.823], [-9.999, 2.036, 17.809], [-2.477, 4.678, 17.831], [-7.474, 2.91, 17.872], [-3.964, 1.317, 18.414], [-8.988, -0.434, 18.409], [-1.455, 2.195, 18.377], [-6.445, 0.429, 18.419], [-4.395, -1.086, 19.429], [-9.418, -2.819, 19.429], [-1.913, -0.202, 19.453], [-6.91, -1.978, 19.483], [-3.354, 3.39, 20.012], [-8.376, 1.651, 19.964], [-0.845, 4.284, 19.946], [-5.855, 2.514, 20.009]]}, "structure_relaxed_in_r2scan": {"lattice_angstrom": [[0.0, 6.951, 0.0], [-10.033, -3.476, 0.0], [3.149, -1.593, 37.209]], "species": ["Rh", "Rh", "W", "W", "Rh", "Rh", "W", "W", "Rh", "Rh", "Rh", "Rh", "Rh", "Rh", "Rh", "Rh", "Ge", "Ge", "Rh", "Rh", "Ge", "Ge", "Ge", "Rh", "Ge", "Ge", "Rh", "Ge", "Ge", "Ge", "Ge", "Ge", "Ge", "Ge", "Ge", "Ge", "Ge", "Ge", "Ge", "Ge", "Ge", "Ge", "Ge", "Ge", "Ge", "Ge", "Ge", "Ge", "Ge", "Ge", "Ge", "Ge", "Ge", "Ge", "Ge", "Ge", "Ge", "Ge", "Ge", "Ge", "Ge", "Ge", "Ge", "Ge", "Ge", "Ge", "Ge", "Ge", "Ge", "Ge", "Ge", "Ge", "Ge", "Ge", "Ge", "Ge", "Ge", "Ge", "Ge", "Ge", "Ge", "Ge", "Ge", "Ge", "Ge", "Ge", "Ge", "Ge", "Ge", "Ge", "Rh", "Ge", "Ge", "Rh", "Rh", "Ge", "Ge", "Ge", "Ge", "Ge", "Rh", "Rh", "Rh", "Rh", "Rh", "Rh", "Rh", "Ge", "Rh", "W", "Rh", "W", "Rh", "W", "Rh", "W", "Rh", "Rh", "Rh", "Rh", "Rh", "Rh", "Rh", "Rh", "Rh", "Rh", "W", "W", "W", "W", "Rh", "Rh", "Rh", "Rh", "Rh", "Rh", "Rh", "Rh", "Rh", "Rh"], "cartesian_positions_angstrom": [[-1.983, 4.297, -16.188], [-7.027, 2.591, -16.162], [-4.49, 3.532, -16.188], [-9.498, 1.752, -16.174], [-8.431, -0.74, -15.726], [-3.423, 1.08, -15.729], [-5.944, 0.148, -15.585], [-0.924, 1.862, -15.562], [-3.911, 5.578, -14.748], [-1.447, 6.416, -14.623], [-8.963, 3.735, -14.561], [-6.435, 4.672, -14.493], [-0.288, 3.967, -14.124], [-5.314, 2.242, -14.128], [-7.729, 1.191, -13.853], [-2.8, 3.27, -13.785], [-8.46, -1.091, -13.331], [-3.266, 0.958, -13.3], [-5.47, -0.292, -12.854], [-0.847, 1.478, -12.711], [-4.749, 4.3, -12.547], [-7.403, 3.275, -12.584], [-0.309, 5.856, -12.418], [-2.783, 5.786, -12.21], [-1.666, 3.554, -11.437], [-6.965, 0.866, -11.378], [-9.155, -0.203, -11.224], [-9.269, -2.677, -10.892], [-4.223, 0.331, -10.803], [-5.377, 2.712, -10.669], [-2.039, 3.486, -8.83], [-8.166, -0.031, -8.832], [-10.005, 3.507, -8.617], [-6.022, 3.473, -8.452], [-4.084, -0.008, -8.414], [-0.053, 4.628, -7.859], [-2.004, 1.204, -7.824], [-8.04, -2.271, -7.764], [-6.166, 1.118, -7.758], [-3.978, 4.586, -7.773], [-8.027, -2.317, -5.325], [-4.013, 4.634, -5.325], [-6.02, 1.158, -5.325], [0.0, 4.634, -5.325], [-2.007, 1.158, -5.325], [-6.02, -1.158, -4.506], [-2.007, 5.793, -4.506], [-4.013, 2.317, -4.506], [-8.027, 2.317, -4.506], [0.0, 2.317, -4.506], [-6.02, -1.158, -2.048], [-2.007, 5.793, -2.048], [-4.013, 2.317, -2.048], [-8.027, 2.317, -2.048], [0.0, 2.317, -2.048], [-4.013, 0.0, -1.229], [0.0, 6.951, -1.229], [-2.007, 3.476, -1.229], [-6.02, 3.476, -1.229], [-8.027, 0.0, -1.229], [-4.013, 0.0, 1.229], [0.0, 6.951, 1.229], [-2.007, 3.476, 1.229], [-6.02, 3.476, 1.229], [-8.027, 0.0, 1.229], [-2.007, 1.158, 2.048], [-8.027, -2.317, 2.048], [0.0, 4.634, 2.048], [-4.013, 4.634, 2.048], [-6.02, 1.158, 2.048], [-2.007, 1.158, 4.506], [-8.027, -2.317, 4.506], [0.0, 4.634, 4.506], [-4.013, 4.634, 4.506], [-6.02, 1.158, 4.506], [0.0, 2.317, 5.325], [-6.02, -1.158, 5.325], [-8.027, 2.317, 5.325], [-2.007, 5.793, 5.325], [-4.013, 2.317, 5.325], [-1.984, 5.708, 7.698], [-8.09, 2.305, 7.759], [-3.95, 2.345, 7.816], [-10.031, -1.142, 7.862], [-6.079, -1.081, 7.874], [-6.042, 3.451, 8.491], [-3.928, -0.038, 8.574], [-0.068, -0.045, 8.62], [-1.976, 3.487, 8.757], [-8.081, 0.09, 8.829], [-5.665, -2.101, 10.49], [-3.356, -1.048, 10.8], [-0.272, 5.733, 10.847], [-1.988, 3.84, 11.17], [-8.306, 0.878, 11.182], [-7.13, 2.974, 11.216], [-4.349, 3.172, 11.573], [-8.983, -1.321, 11.873], [-6.094, -0.17, 12.025], [-1.649, 1.569, 12.092], [-1.817, -0.719, 12.74], [-9.239, 3.424, 12.919], [-6.848, -2.384, 13.023], [-4.31, -1.538, 13.072], [-5.764, 1.972, 13.298], [-0.353, 3.739, 13.448], [-3.137, 2.906, 13.63], [-8.091, 1.218, 13.746], [-1.118, 1.332, 14.535], [-3.658, 0.5, 14.577], [-6.188, -0.379, 14.65], [-8.637, -1.375, 14.689], [-2.609, 5.022, 15.106], [-5.142, 4.045, 15.116], [-7.652, 3.216, 15.184], [-0.208, 5.849, 15.143], [-0.593, 3.444, 16.133], [-5.579, 1.693, 16.171], [-3.087, 2.595, 16.248], [-8.105, 0.805, 16.257], [-4.526, -0.746, 16.72], [-9.579, -2.502, 16.736], [-2.039, 0.131, 16.72], [-7.062, -1.637, 16.779], [-5.014, 3.81, 17.769], [-10.012, 2.051, 17.748], [-2.499, 4.676, 17.801], [-7.485, 2.904, 17.836], [-3.979, 1.327, 18.374], [-8.988, -0.423, 18.38], [-1.461, 2.199, 18.353], [-6.462, 0.431, 18.385], [-4.406, -1.073, 19.38], [-9.425, -2.802, 19.365], [-1.924, -0.199, 19.415], [-6.928, -1.978, 19.438], [-3.371, 3.413, 19.961], [-8.398, 1.676, 19.934], [-0.856, 4.307, 19.891], [-5.875, 2.522, 19.967]]}}], "notes_on_the_results": {"notes": ["at hole barriers under 0.02 eV the Fermi level is inside r²SCAN's own valence band, whose holes may hold the barrier up", "in all of its cells the two crystals have mixed, so the interface isn't abrupt: the barrier there is that of the mixed layer found, and not of the contact's own crystal and face, and the interface energy includes the heat of that reaction, as far as this thin cell and short search let it go", "the search could add or remove atoms at the chemical potentials given, as if from a reservoir, and the interface energy includes what that gained; had the two crystals been their only source, with pure elements left over, the same cells would give 0.30 J/m², or less if those elements reacted in turn"]}, "run_times": ["structure search with the learned potential PET-MAD, 6 runs (132 to 227 atoms): 634 to 1,363 s each on 16 vCPUs (AMD EPYC, Intel Xeon).", "r²SCAN relaxation in our DFT code, 2 runs (218 to 226 atoms): 177 to 260 s each on 60 vCPUs (Intel Xeon).", "r²SCAN single point in our DFT code (218 atoms): 1,120 s on 60 vCPUs (Intel Xeon).", "r²SCAN single point in our DFT code (226 atoms): 634 s on 60 vCPUs (Intel Xeon).", "r²SCAN relaxation in our DFT code (140 atoms): 226 s on 16 vCPUs (AMD EPYC).", "r²SCAN single point in our DFT code (140 atoms): 518 s on 16 vCPUs (Intel Xeon)."]}